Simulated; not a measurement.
{"formula": "CaCuAsO4", "space_group": "Imma", "property": "band gap under pressure", "method": {"name": "r²SCAN, from cells of slightly less and more volume with the shape and atoms relaxed, at 0 K", "program": "dft", "known_error": "In our tests of r²SCAN on nine mostly stiff crystals without moments, the gap's dE/d ln V was on average 1.0 eV from the measured one and its dE/dP 7 meV per GPa, though a soft crystal's error per GPa can be many times that."}, "notes": ["The remaining notes are on the crystal's structure and ground state.", "r²SCAN binds monovalent Cu in oxides too weakly against divalent Cu and the metal, by about 0.1 eV for each Cu atom in our test against measurement. So it makes Cu₂O unstable against CuO and Cu, though the real one is stable.", "r²SCAN puts Cu's and Ag's filled d levels too high, so such a compound's gap is typically 0.8 to 1.5 eV too narrow, and can close."], "values": {"gap_slope_with_pressure_meV_per_GPa": -15.7, "gap_slope_with_log_volume_eV": 1.28, "least_direct_gap_slope_with_log_volume_eV": 1.28, "hydrostatic_bulk_modulus_GPa": 81.5}, "structure": {"cell": {"a": 5.829, "b": 7.667, "c": 8.002}, "sites": [["Ca", "4a", 0, 0, 0], ["Cu", "4c", 0.25, 0.25, 0.25], ["As", "4e", 0, 0.25, 0.6052], ["O", "8h", 0, 0.0644, 0.713], ["O", "8i", 0.2453, 0.25, 0.4807]], "relaxed_in": "r²SCAN", "starting_structure": "a calculated one from the Alexandria database"}, "ground_state": {"method": "r²SCAN", "program": "dft", "energy_above_hull_meV_per_atom": 87, "band_gap_eV": 1.81, "magnetic_order": "none"}, "notes_on_the_results": {"notes": ["With 2% less and more volume (steps of 0.02 in ln V), and the shape and atoms relaxed, the pressure changes by +1.72 and −1.54 GPa, which is a bulk modulus of 81.5 GPa. Each 1% of volume changes a by 0.31%, b by 0.61% and c by 0.08%.", "The r²SCAN gap changes by −27 meV when squeezed and by +24 meV when stretched, so dE/d ln V is 1.28 eV and dE/dP is −15.7 meV per GPa.", "The gap stays direct, so the least direct gap has nearly the same slope."]}, "run_times": {"this_property": ["r²SCAN relaxation in a fixed cell, 6 runs (14 atoms, 256 k-points): from 7 s (2 steps) to 19 s (5 steps) on 16 vCPUs, summing to 79 s.", "r²SCAN single point with band energies, 3 runs (14 atoms, bands at 37 k-points): from 7 s to 27 s (both of those: 45 k-points) on 4 vCPUs, summing to 61 s.", "Together these used 25 vCPU-minutes."]}}